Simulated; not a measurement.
{"formula": "CsErZnSe3", "space_group": "Cmcm", "property": "point defect", "of": {"defect": "Zn vacancy"}, "method": {"name": "r²SCAN+rVV10 supercell at one k-point, searched from several starting structures in PBEsol, corrected for its size, and set against HSE06's band edges", "program": "VASP 6.6.1, with our DFT code for the band edges and the permittivity, and pydefect 0.10.1 for the correction", "known_error": "This sort of defect wasn't checked systematically, but donors' levels deeper than 0.1 eV were 0.4 eV from measured ones on average, and anion vacancies' 0.6 eV, and localised holes were up to 0.8 eV too deep; formation energies were 0.5 eV off for Schottky and Frenkel pairs, nearly all in halides, and a like calculation of neutral oxygen vacancies was 0.8 eV off."}, "notes": ["Charges from +2 to −2 were calculated, in a supercell of 48 atoms whose images lie 10.0 Å apart. There, at one mean-value k-point, away from Γ, VASP relaxed 33 defect structures with PBEsol, and then, with r²SCAN+rVV10, the best at each charge that the defect held. A relaxation stops, often at its first step in the second functional, once it is predicted to gain under 4 meV more in the first or 8 meV in the second, and that gain is counted. One that runs out of steps may have up to 50 meV left. The size correction (after Kumagai and Oba) uses a static permittivity of 6.7 to 12.3 by axis.", "The remaining notes are on the crystal's structure and ground state.", "Er is calculated as trivalent, with its 4f electrons held in the core, so their moment and levels are left out. Its PAW file is pslibrary's, regenerated with an added f projector that was set by agreement with VASP.", "The gap in r²SCAN+rVV10 is usually too narrow, but the 4f levels that are left out, above all Pr's and Tb's, can really lie inside a wide gap, and make the real one narrower still."], "caution": "Some of these results are doubtful; see the notes after them.", "structure": {"cell": {"a": 4.092, "b": 15.799, "c": 10.8}, "sites": [["Cs", "4c", 0, 0.2587, 0.25], ["Er", "4a", 0, 0, 0], ["Zn", "4c", 0, 0.5407, 0.25], ["Se", "4c", 0, 0.946, 0.25], ["Se", "8f", 0, 0.3817, 0.5564]], "relaxed_in": "r²SCAN+rVV10", "starting_structure": "a measured one from the Crystallography Open Database"}, "values": {"host_band_gap_eV": 3.05, "stable_charges": [2, 0, -1, -2], "transition_levels": [{"charges": "+2/0", "above_valence_band_eV": 0.2, "below_conduction_band_eV": 2.85}, {"charges": "0/-1", "above_valence_band_eV": null, "below_conduction_band_eV": null}, {"charges": "-1/-2", "above_valence_band_eV": 1.07, "below_conduction_band_eV": 1.98, "kind": "hole localised at the defect"}], "formation_energy_with_fermi_level_at_valence_band_top_eV": {"+2": 1.09, "+1": 1.77, "0": 1.48, "-1": 1.92, "-2": 2.99}, "formation_energy_with_fermi_level_in_mid_gap_eV": -0.06, "growth_for_these_energies": {"favours_the_defect": "most", "chemical_potentials_from_elements_at_0_K_eV": {"Zn": -1.81}, "in_equilibrium_with": ["solid CsErSe₂ (structure by analogy)", "solid Cs₂Se₅ from the Materials Project", "solid CsEr₃Se₅ from the Materials Project"]}, "opposite_growth": {"chemical_potentials_from_elements_at_0_K_eV": {"Zn": 0.0}, "in_equilibrium_with": ["elemental Zn"], "adds_to_formation_energy_eV": 1.81}, "unpaired_electrons": {"+2": 0, "0": 0, "-1": 1, "-2": 0}, "capture_of_a_carrier": {"charge_before": -1, "captures": "electron", "zero_phonon_line_eV": 1.98, "relaxation_energy_eV": 0.62, "mean_phonon_energy_meV": 15, "huang_rhys_factor": 41.0, "classical_barrier_to_nonradiative_capture_eV": 0.74, "emission_peak_if_radiative_eV": 1.35, "emission_width_at_300_K_eV": 0.43}}, "ground_state": {"method": "r²SCAN+rVV10", "program": "our DFT code", "energy_above_hull_meV_per_atom": 0, "magnetic_order_without_4f_moments": "none"}, "notes_on_the_results": {"notes": ["Aligned by the mean electrostatic potential, HSE06's valence-band top lies 0.29 eV below r²SCAN+rVV10's, and its conduction-band bottom 0.19 eV above r²SCAN+rVV10's, whose gap is 2.57 eV with the supercell's settings. The 4f electrons of Er are held in the core, so any band edge, level or trapping that they would bring is left out. Unless it is said below, a deep level stays put while those edges move, so its depth changes by that edge's shift.", "The level (+2/0) takes more than one electron at once (negative U), and there the charge +1 lies 0.49 eV higher. The level (0/−1) isn't settled, since if the localised hole comes out too deep, it comes out too near the valence band. The crossing (0/−2) doesn't depend on that, and lies 0.76 eV above the valence-band top. At the level (−1/−2) the hole is localised on a single Se (one with 3 Cs and 2 Er neighbours). Its energy is taken from the orbital that it empties, in the distorted cell with that orbital filled, since r²SCAN would spread it out, and moves with the valence-band top from r²SCAN to HSE06.", "At a charge of −2, its 4 nearest Se (at first 2.42 to 2.54 Å away) move about 0.1 Å outwards. At a charge of 0, its 4 nearest Se (at first 2.42 to 2.54 Å away) move by up to 0.4 Å outwards and 0.9 Å inwards, and two Se have formed a bond of 2.43 Å. At a charge of +2, one Se atom nearby moves 2.7 Å, into the empty site, and then has 3 Se at 2.41 to 2.69 Å. At a charge of −1 the defect has the localised hole. 69% of its orbital is on one Se, with 7% on another Se nearby. The first Se's 2 bonds to Er, of 2.72 Å, lengthen by 0.15 Å, and its 3 bonds to Cs, of 3.59 to 3.68 Å, lengthen by between 0.07 and 0.35 Å. The Se moves 0.23 Å relative to those neighbours.", "At a charge of −1 the defect can capture an electron from the conduction-band bottom, which frees 1.98 eV. The atoms then move, by 5.6 amu^½ Å in mass-weighted distance, and give 0.62 eV to phonons, so the emission peaks at 1.35 eV. Of that relaxation, 0.20 eV is the correction for the cell's size, mostly for the ions' polarisation beyond it. The motion and its forces are only those within the cell. By the forces that set off that motion, the phonons' mean energy is 15 meV, and so the Huang–Rhys factor is 41. That makes the band 0.23 eV wide at half its height in the cold, and 0.43 eV at 300 K. The two states' parabolas cross 0.74 eV up, which is the classical barrier to capture without light. Any error in HSE06's gap passes into these energies. Stiff modes rule the phonons' mean energy, so the Huang–Rhys factor is a lower bound. In our tests in GaN, this method's emission peaks were 0.15 to 0.9 eV too low.", "At a charge of 0 or above, the vacancy's holes can bond the anions around it in many ways. So further starting structures brought those anions together, or moved one towards the empty site. The most promising new structures, if any, were also relaxed in r²SCAN+rVV10, and count where it finds them clearly lower. A still lower one isn't ruled out. That near the valence-band top, and at so high a charge, (+2/0) may not lie in the gap at all, given the error of the correction for the cell's size.", "These numbers aren't settled, and are only for information. Counted from the valence-band top, the runs put the level (0/−1) at 0.44 eV.", "With the Fermi level less than 1.55 eV below the conduction-band bottom its energy is below zero, so it would form until it had pushed the Fermi level back.", "The level (+2/0) lies inside r²SCAN's own valence band, and would leave the gap if it moved with that edge to HSE06's. At a charge of +2 it has in effect become Se on Zn's site beside a vacancy of Se. No barrier to that change was calculated, so a plain vacancy may persist, with other levels. Only the nearest neighbours are listed, so longer bonds may be left out. HSE06 often makes so wide a gap too narrow, by a few tenths of an eV or, in the widest, by over 2 eV, so levels may lie further from one edge or both than is given, and one just inside the true gap may be missed. The edges' error also passes into the formation energies of charged states, and of those with a shallow or localised carrier."]}, "run_times": {"this_property": ["Our DFT code, r²SCAN single point, 2 runs (12 atoms): 16 s (48 k-points) and 25 s (120 k-points) on 4 vCPUs (Intel Xeon).", "Our DFT code, r²SCAN single point with band energies (12 atoms, 48 k-points, bands at 49 k-points): 9 s on 16 vCPUs (AMD EPYC).", "Our DFT code, r²SCAN single point with band energies (12 atoms, 48 k-points, bands at 8 k-points): 17 s on 4 vCPUs (Intel Xeon).", "Our DFT code, HSE06 single point with band energies (12 atoms, 48 k-points, bands at 1 k-point): 5.4 min on 16 vCPUs (Intel Xeon).", "Our DFT code, r²SCAN single point with band energies (12 atoms, 81 k-points, bands at 4 k-points): 59 s on 4 vCPUs (Intel Xeon).", "Our DFT code, r²SCAN DFPT Γ-point phonons, permittivity and Born charges with their ground state (12 atoms, 81 k-points, 768-point k-mesh for the field's response in a reduced basis): 32 min on 16 vCPUs (Intel Xeon).", "pydefect, finite-size charge corrections, 32 runs: 1 to 6 s each on 4 vCPUs (AMD EPYC), summing to 83 s.", "Its runs, timed or not, include those on the perfect crystal, and any on an element, but not those behind its hull of competing phases."]}}